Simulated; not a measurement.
{"formula": "Rb3SmEr2S6", "space_group": "C2/m", "property": "electric field gradients and quadrupole couplings", "method": {"name": "r²SCAN+rVV10", "program": "our DFT code", "known_error": "In our tests on 74 crystals, 83 quadrupole couplings of various elements lay typically 10% from the measured ones, and within 25% four times in five, though small ones can be far off."}, "notes": ["The gradients are for atoms at rest. Vzz is the tensor's principal value of largest size. A coupling is the size of eQVzz/h, for the isotope's tabulated quadrupole moment Q (Stone, IAEA, INDC(NDS)-0833, 2021). A site's number counts its element's sites in the structure's order.", "Any hyperfine field from the 4f moments of Sm and Er is left out.", "The remaining notes are on the crystal's structure and ground state.", "Sm and Er are calculated as trivalent, with their 4f electrons held in the core, so those moments and levels are left out. Their PAW files are pslibrary's, regenerated with an added f projector that was set by agreement with VASP.", "Sm's empty 4f level may really lie below the conduction band, and narrow the gap.", "The gap in r²SCAN+rVV10 is usually too narrow, unless a real 4f level lies inside it."], "values": {"sites": {"Rb1": {"Vzz_1e21_V_per_m2": -7.02, "asymmetry": 0.02, "Vzz_axis": "at 40° to its shortest bond (to S)", "isotope": "87Rb", "quadrupole_coupling_size_MHz": 22.7, "highest_NQR_line_MHz": 11.3}, "Rb2": {"Vzz_1e21_V_per_m2": -6.96, "asymmetry": 0.0, "Vzz_axis": "at 43° to its shortest bond (to S)", "isotope": "87Rb", "quadrupole_coupling_size_MHz": 22.5, "highest_NQR_line_MHz": 11.2}, "Sm": {"Vzz_1e21_V_per_m2": null}, "Er": {"Vzz_1e21_V_per_m2": null}, "S1": {"Vzz_1e21_V_per_m2": -0.43, "asymmetry": 0.56, "isotope": "33S", "quadrupole_coupling_size_MHz": 0.728, "highest_NQR_line_MHz": 0.382}, "S2": {"Vzz_1e21_V_per_m2": -0.43, "asymmetry": 0.47, "isotope": "33S", "quadrupole_coupling_size_MHz": 0.715, "highest_NQR_line_MHz": 0.37}}}, "structure": {"cell": {"a": 7.002, "b": 12.127, "c": 7.961, "beta": 107.06}, "sites": [["Rb", "2a", 0, 0, 0], ["Rb", "4g", 0, 0.3349, 0], ["Sm", "2d", 0, 0.5, 0.5], ["Er", "4h", 0, 0.1668, 0.5], ["S", "4i", 0.2234, 0, 0.6934], ["S", "8j", 0.2353, 0.3294, 0.694]], "relaxed_in": "r²SCAN+rVV10", "starting_structure": "a calculated one from the Alexandria database"}, "ground_state": {"method": "r²SCAN+rVV10", "program": "our DFT code", "energy_above_hull_meV_per_atom": 3, "magnetic_order_without_4f_moments": "none"}, "notes_on_the_results": {"notes": ["In 10²¹ V/m², Vzz comes out as +5.57 (asymmetry 0.03) at Sm and +3.78 (asymmetry 0.03) at Er. That isn't given as a value, since the 4f electrons are frozen as a round shell, which leaves out their own gradient."]}, "run_times": {"this_property": ["Our DFT code, r²SCAN+rVV10 single point with electric field gradients (12 atoms, 135 k-points): 7 s on 16 vCPUs (AMD EPYC)."]}}